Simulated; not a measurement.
{"formula": "ZnV2O6", "space_group": "Amm2", "property": "electric field gradients and quadrupole couplings", "method": {"name": "r²SCAN", "program": "dft", "known_error": "In our tests on 74 crystals, 83 quadrupole couplings of various elements lay typically 10% from the measured ones, and within 25% four times in five, though small ones can be far off."}, "notes": ["The gradients are for atoms at rest. Vzz is the tensor's principal value of largest size. A coupling is the size of eQVzz/h, for the isotope's tabulated quadrupole moment Q (Stone, IAEA, INDC(NDS)-0833, 2021). A site's number counts its element's sites in the structure's order.", "The remaining notes are on the crystal's structure and ground state.", "The gap in r²SCAN is typically 20 to 30% too narrow, by our tests."], "caution": "Some of these results are doubtful; see the notes after them.", "values": {"sites": {"Zn": {"Vzz_1e21_V_per_m2": -1.67, "asymmetry": 0.87, "isotope": "67Zn", "quadrupole_coupling_size_MHz": 4.93, "highest_NQR_line_MHz": 1.33}, "V1": {"Vzz_1e21_V_per_m2": -0.96, "asymmetry": 0.61, "Vzz_axis": "along c (towards a neighbouring O)", "isotope": "51V", "quadrupole_coupling_size_MHz": 1.2, "highest_NQR_line_MHz": 0.248}, "V2": {"Vzz_1e21_V_per_m2": -1.04, "asymmetry": 0.83, "Vzz_axis": "along c (towards a neighbouring O)", "isotope": "51V", "quadrupole_coupling_size_MHz": 1.3, "highest_NQR_line_MHz": 0.259}, "O1": {"Vzz_1e21_V_per_m2": 4.25, "asymmetry": 0.21, "isotope": "17O", "quadrupole_coupling_size_MHz": 2.63, "highest_NQR_line_MHz": 0.783}, "O2": {"Vzz_1e21_V_per_m2": -0.75, "asymmetry": 0.08, "isotope": "17O", "quadrupole_coupling_size_MHz": 0.464, "highest_NQR_line_MHz": 0.139}, "O3": {"Vzz_1e21_V_per_m2": -5.51, "asymmetry": 0.22, "isotope": "17O", "quadrupole_coupling_size_MHz": 3.41, "highest_NQR_line_MHz": 1.01}}}, "structure": {"cell": {"a": 5.144, "b": 5.38, "c": 9.646}, "sites": [["Zn", "2a", 0, 0, 0], ["V", "2a", 0, 0, 0.3695], ["V", "2b", 0.5, 0, 0.4938], ["O", "2a", 0, 0, 0.1995], ["O", "2b", 0.5, 0, 0.6566], ["O", "8f", 0.2426, 0.2236, 0.4341]], "relaxed_in": "r²SCAN", "starting_structure": "a calculated one from the Alexandria database"}, "ground_state": {"method": "r²SCAN", "program": "dft", "energy_above_hull_meV_per_atom": 82, "magnetic_order": "none"}, "notes_on_the_results": {"notes": ["By Löwdin's projections, V1's d orbitals hold 3.20 electrons, and dxy + dx²−y² − (dxz + dyz)/2 − dz² is −0.31, with z along the axis of Vzz; V2's d orbitals hold 3.23 electrons, and dxy + dx²−y² − (dxz + dyz)/2 − dz² is −0.42, with z along the axis of Vzz. These counts move charge from anions to cations, so they compare only between sites with like neighbours, and to about 0.03 electron. A positive imbalance makes Vzz more positive, but uneven p orbitals, which aren't counted, often outweigh it.", "Where the asymmetry is near 1, Vzz's sign and axis say little.", "The remaining notes are on the crystal's structure and ground state.", "Another structure of this formula, one from the Materials Project in space group C2/m, lies 77 meV per atom below the crystal."]}, "run_times": {"this_property": ["r²SCAN single point with electric field gradients (9 atoms, 300 k-points): 20 s on 4 vCPUs (AMD EPYC).", "r²SCAN single point (9 atoms, 300 k-points): 22 s on 4 vCPUs (AMD EPYC).", "Together these used 2.8 vCPU-minutes."]}}